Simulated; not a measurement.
{"formula": "LuH2", "space_group": "Fm-3m", "property": "the elastic constants, and the bulk, shear and Young's moduli, in HSE06", "method": {"name": "small strains in HSE06, starting from the crystal as relaxed in HSE06", "program": "dft", "run_in": "HSE06", "as_run": ["The DFT code strained the relaxed crystal in HSE06. Its stresses are corrected for a coarse k-mesh by runs of r²SCAN. r²SCAN has next to no gap there, so that correction is rough."], "in_general": "The crystal is relaxed in HSE06, with D3 dispersion if its ground state is in HSE06+D3 or has layers, chains or molecules, and strained slightly along each independent direction, in its magnetic order. Each cell's atoms are relaxed on a coarse k-mesh, and r²SCAN's change of stress on a fine one corrects for that, except in magnetic, correlated or nearly gapless insulators. The moduli are Hill's means at 0 K. The DFT code relaxes the crystal and each strained cell's atoms, and gives the stresses. Our own scripts combine them and fit the constants.", "caveats": ["Those differ slightly, which adds to the error of any difference between the runs, and can by itself fail a check."]}, "caution": "Some of these results are doubtful; see the notes after them.", "values": {"bulk_modulus_in_HSE06_in_GPa": 93, "shear_modulus_in_HSE06_in_GPa": 65, "Young's_modulus_in_HSE06_in_GPa": 158}, "structure": {"cell": {"a": 5.026}, "sites": [["Lu", "4a", 0, 0, 0], ["H", "8c", 0.25, 0.25, 0.25]], "relaxed_in": "HSE06", "starting_structure": "a measured one from the Crystallography Open Database"}, "notes_on_the_results": {"notes": ["The DFT code strained the relaxed crystal in HSE06. Its stresses are corrected for a coarse k-mesh by runs of r²SCAN. r²SCAN has next to no gap there, so that correction is rough.", "Elastic constants in GPa (atoms relaxed under strains of about 2%): C₁₁ = 153, C₁₂ = 63.7, C₄₄ = 82.8.", "A polycrystal, by Hill's mean: bulk modulus 93.5 GPa, shear modulus 64.7 GPa, Young's modulus 158 GPa, Poisson's ratio 0.22.", "With 1,000 k-points on the coarse mesh in place of 729, the bulk and shear moduli are 93.5 and 64.3 GPa, and single strains' stiffnesses move by up to 2%.", "Held at the hybrid's lattice and not its own, and with its atoms relaxed, r²SCAN gives a bulk modulus of 90.3 GPa and a shear modulus of 65.3 GPa."], "on_the_method": {"caveats": ["With 1,000 k-points on the coarse mesh in place of 729, the bulk and shear moduli are 93.5 and 64.3 GPa, and single strains' stiffnesses move by up to 2%."]}}, "run_times": {"this_calculation": ["r²SCAN relaxation in a fixed cell for the elastic constants (3 atoms, 21×21×21 k-mesh, 1 step): 4 s on 4 vCPUs (AMD EPYC).", "r²SCAN relaxation in a fixed cell for the elastic constants, 2 runs (3 atoms, 21×21×21 k-mesh, 3 steps): 20 to 23 s each on 16 vCPUs (Intel Xeon).", "HSE06 relaxation in a fixed cell for the elastic constants, 2 runs (3 atoms, 9×9×9 k-mesh, 3 steps): 56 to 60 s each on 16 vCPUs (AMD EPYC).", "r²SCAN single point for the elastic constants, 4 runs (3 atoms): from 7 s (9×9×9 k-mesh) to 9 s (10×10×10 k-mesh) on 4 vCPUs (AMD EPYC), summing to 33 s.", "r²SCAN single point for the elastic constants, 2 runs (3 atoms, 21×21×21 k-mesh): 21 to 23 s each on 4 vCPUs (AMD EPYC).", "HSE06 single point for the elastic constants, 2 runs (3 atoms, 10×10×10 k-mesh): 25 to 30 s each on 16 vCPUs (AMD EPYC).", "Together these used 62 vCPU-minutes."]}}